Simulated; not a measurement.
{"formula": "C12H18O5", "space_group": "Pc", "property": "refractive index and optical absorption", "method": {"name": "r²SCAN+rVV10 by independent particles, moved to HSE06's gap, without excitons, local fields, phonons or spin–orbit coupling", "program": "dft", "known_error": "In our tests on three crystals of molecules or rare-gas atoms the refractive index was 6 to 9% too high, partly because their relaxed cells are denser than the measured ones."}, "notes": ["The onsets rest on HSE06's gap, which is too narrow in such crystals, and leave out excitons, which lower a real edge and so take back much of that error, or reverse it. In our two tests, that gap lay 0.3 and 0.4 eV above the measured edge of absorption.", "The remaining notes are on the crystal's structure and ground state.", "In a crystal of molecules, the gap in r²SCAN+rVV10 was typically 35 to 45% narrower than by G₀W₀ in our tests."], "values": {"refractive_index_at_long_wavelengths": 1.6, "electronic_permittivity": 2.57, "refractive_index_at_589_nm": 1.62, "refractive_index_at_589_nm_by_polarisation": {"along b": 1.58, "at 16° from a": 1.59, "at 23° from c": 1.67}, "birefringence_at_long_wavelengths": 0.083, "birefringence_at_589_nm": 0.09, "abbe_number": 53, "onset_of_direct_absorption_at_1_per_μm_eV": 4.85, "onset_above_band_gap_eV": 0.15, "onset_of_direct_absorption_at_10_per_μm_eV": 4.98, "direct_absorption_at_589_nm_per_μm": 0, "efficiency_of_an_ideal_solar_cell_0.5_μm_thick_by_direct_absorption_percent": 0.0}, "structure": {"cell": {"a": 7.461, "b": 8.57, "c": 11.672, "beta": 129.67}, "sites": [["C", "2a", 0, 0.0088, 0], ["C", "2a", 0.0107, 0.2665, 0.1116], ["C", "2a", 0.0318, 0.1056, 0.904], ["C", "2a", 0.0604, 0.3475, 0.0154], ["C", "2a", 0.2379, 0.0553, 0.6346], ["C", "2a", 0.232, 0.4809, 0.097], ["C", "2a", 0.3833, 0.1307, 0.6024], ["C", "2a", 0.6218, 0.3865, 0.0255], ["C", "2a", 0.7598, 0.2253, 0.4786], ["C", "2a", 0.8442, 0.1327, 0.4122], ["C", "2a", 0.8808, 0.3773, 0.1366], ["C", "2a", 0.8853, 0.1103, 0.0456], ["H", "2a", 0.1218, 0.0424, 0.8732], ["H", "2a", 0.1811, 0.2474, 0.2202], ["H", "2a", 0.1728, 0.4363, 0.6375], ["H", "2a", 0.2457, 0.4608, 0.52], ["H", "2a", 0.2764, 0.187, 0.4933], ["H", "2a", 0.4035, 0.4373, 0.1914], ["H", "2a", 0.484, 0.0386, 0.6012], ["H", "2a", 0.5033, 0.2143, 0.6896], ["H", "2a", 0.5478, 0.2912, 0.0459], ["H", "2a", 0.5581, 0.3745, 0.9121], ["H", "2a", 0.5625, 0.4958, 0.0388], ["H", "2a", 0.6032, 0.1683, 0.4483], ["H", "2a", 0.7154, 0.3427, 0.4323], ["H", "2a", 0.7039, 0.1292, 0.9471], ["H", "2a", 0.8828, 0.4494, 0.8237], ["H", "2a", 0.8611, 0.1406, 0.802], ["H", "2a", 0.8843, 0.05, 0.1275], ["H", "2a", 0.8874, 0.2292, 0.6001], ["O", "2a", 0.1704, 0.2387, 0.9852], ["O", "2a", 0.3043, 0.0451, 0.7602], ["O", "2a", 0.7904, 0.1662, 0.2927], ["O", "2a", 0.8471, 0.3972, 0.8824], ["O", "2a", 0.9934, 0.4592, 0.2486]], "relaxed_in": "r²SCAN+rVV10", "starting_structure": "a measured one from the Crystallography Open Database"}, "ground_state": {"method": "r²SCAN+rVV10", "program": "dft", "energy_above_hull_meV_per_atom": 170, "magnetic_order": "none"}, "notes_on_the_results": {"notes": ["Every transition is moved up by 1.33 eV, which makes the least direct gap 4.70 eV, as in HSE06. That is also its band gap.", "The transition across r²SCAN+rVV10's least direct gap, at Γ, is forbidden or nearly so: its Kane energy 2|p|²/m is under 0.01 eV. No transition at that point up to 3.0 eV higher has a mean Kane energy of 1 eV.", "The polarisations' onsets lie close together: their spread, from where one reaches 1 per μm to where all do, is 0.05 eV.", "Up to 12 eV, the mean ε₂, smoothed by 0.1 eV, has 6 peaks, of which the lowest in energy and the most prominent are 0.49 at 5.0 eV, 0.63 at 6.5 eV, 2.0 at 8.4 eV and 1.6 at 9.5 eV.", "The remaining notes are on the crystal's structure and ground state.", "Its volume ends 6% smaller than in the measured structure from which it began. The calculation leaves out thermal and zero-point expansion."]}, "run_times": {"this_property": ["HSE06 single point with band energies (70 atoms, 12 k-points, bands at 8 k-points): 30 s on 16 vCPUs (AMD EPYC).", "r²SCAN+rVV10 single point with independent-particle optics (70 atoms, 36 k-points, 248 bands, k·p interpolation between the k-points): 45 s on 16 vCPUs (Intel Xeon).", "r²SCAN+rVV10 single point with independent-particle optics (70 atoms, 36 k-points, 1 k-point for the optics, 93 empty bands): 35 s on 16 vCPUs (AMD EPYC).", "Together these used 29 vCPU-minutes."]}}